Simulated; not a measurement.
{"formula": "Nb2VW3Mo6", "space_group": "Immm", "property": "relaxed structure and formation energy", "method": {"name": "r²SCAN", "program": "dft", "known_error": "On alloys and other crystals with few anions or none in our tests, it missed measured formation enthalpies by 0.05 eV per atom and volumes by 1.5% on average. Its competing phases and elements may have used any of our builds. Put on one zero, their energies agreed within 0.13 meV per atom in nine of ten, but about one magnetic run in fifty ended in another state."}, "notes": ["A learned potential took the relaxation's first steps, and DFT finished it. No distortion of lower symmetry was looked for, except any that an order of spins or orbitals brings, so the crystal may be unstable against one.", "The values with spin–orbit coupling rest on a further run, with no atom moved. All the others leave it out.", "The hull is built from a list of measured and predicted phases of these elements, in the same method. Most of those were relaxed by a learned potential and then loosely by DFT, which in a few left the potential's cell as it was.", "In our tests the cohesive energies of 22 transition metals missed by 0.4 eV per atom on average, and a compound carries its elements' errors in proportion.", "The states at the Fermi level are averaged over about 0.1 eV.", "A label such as W1 counts that element's sites, in the structure's order.", "The formation energy is relative to bcc Nb, bcc V, bcc W and bcc Mo.", "Our list of phases has no other structure of this formula, so none was compared."], "structure": {"cell": {"a": 4.483, "b": 8.942, "c": 9.482}, "sites": [["Nb", "4i", 0, 0, 0.3316], ["V", "2a", 0, 0, 0], ["W", "2d", 0.5, 0, 0.5], ["W", "4j", 0.5, 0, 0.1629], ["Mo", "4h", 0, 0.2543, 0.5], ["Mo", "8l", 0, 0.2498, 0.1653]], "relaxed_in": "r²SCAN", "before_relaxation": {"source": "a calculated one from the Alexandria database", "space_group": "Immm", "cell": {"a": 4.506, "b": 8.972, "c": 9.549}, "sites": [["Nb", "4i", 0, 0, 0.3316], ["V", "2a", 0, 0, 0], ["W", "2d", 0.5, 0, 0.5], ["W", "4j", 0.5, 0, 0.163], ["Mo", "4h", 0, 0.2543, 0.5], ["Mo", "8l", 0, 0.2498, 0.1652]]}}, "values": {"formation_energy_eV_per_atom": -0.069, "energy_above_hull_meV_per_atom": 39, "cohesive_energy_eV_per_atom": 6.34, "band_gap_eV": 0.0, "states_at_fermi_level_per_eV_per_atom": 0.44, "unenhanced_sommerfeld_coefficient_mJ_per_K2_per_mol_of_atoms": 1.03, "density_g_per_cm3": 11.92, "volume_Å3_per_atom": 15.83, "magnetic_order": "none", "formation_energy_with_spin_orbit_eV_per_atom": -0.062, "band_gap_with_spin_orbit_eV": 0.0, "states_at_fermi_level_with_spin_orbit_per_eV_per_atom": 0.45, "dimensions_of_bonding": 3, "is_polar": false, "nearest_neighbours_Å": {"W–Mo": 2.69, "V–W": 2.72, "Nb–Mo": 2.73, "V–Mo": 2.73}, "neighbours": {"Nb": "8 Mo (2 at 2.73, 2 at 2.78 and 4 at 3.17 Å), 4 W at 2.75 Å, 1 V at 3.14 Å and 1 Nb at 3.19 Å", "V": "4 W at 2.72 Å, 8 Mo (4 at 2.73 and 4 at 3.14 Å) and 2 Nb at 3.14 Å", "W1": "8 Mo (4 at 2.73 and 4 at 3.19 Å), 4 Nb at 2.75 Å and 2 W at 3.20 Å", "W2": "8 Mo (2 at 2.69, 2 at 2.77 and 4 at 3.16 Å), 2 V at 2.72 Å, 2 Nb at 2.75 Å and 2 W at 3.09 and 3.20 Å", "Mo1": "4 W (2 at 2.69 and 2 at 3.19 Å), 6 Mo (4 at 2.74 and 2 at 3.17 Å), 2 Nb at 2.78 Å and 2 V at 3.14 Å", "Mo2": "1 V at 2.73 Å, 4 W (1 at 2.73, 1 at 2.77 and 2 at 3.16 Å), 3 Nb (1 at 2.73 and 2 at 3.17 Å) and 6 Mo (4 at 2.74 to 2.76 and 2 at 3.13 to 3.17 Å)"}, "lowest_mixture_of_other_formulas": [{"formula": "NbWMo2", "space_group": "Fm-3m", "share_of_atoms": 0.667, "formation_energy_eV_per_atom": -0.107, "structure_is_from": "OQMD"}, {"formula": "VWMo2", "space_group": "Fm-3m", "share_of_atoms": 0.333, "formation_energy_eV_per_atom": -0.111, "structure_is_from": "OQMD"}], "energy_above_that_mixture_meV_per_atom": 39}, "notes_on_the_results": {"notes": ["No lower state came from starting with parallel or opposed spins."]}, "run_times": {"relaxation_and_ground_state": ["The learned potential PET-OMat, first guess at the structure, which DFT may not use (12 atoms): 9 s on 4 vCPUs (AMD EPYC).", "r²SCAN single point, 6 runs (12 atoms): from 10 s (45 k-points, spin-polarised) to 24 s (160 k-points, spin-polarised, light settings) on 4 vCPUs (AMD EPYC), summing to 93 s.", "r²SCAN single point, 4 runs: from 14 s (12 atoms, 540 k-points) to 23 s (24 atoms, 80 k-points, spin-polarised, light settings) on 16 vCPUs (AMD EPYC), summing to 78 s.", "r²SCAN relaxation, 2 runs (12 atoms): 14 s (288 k-points, 7 steps) and 16 s (540 k-points, 5 steps) on 16 vCPUs (AMD EPYC).", "r²SCAN single point with band energies (12 atoms, 288 k-points, bands at 192 k-points): 17 s on 16 vCPUs (AMD EPYC).", "r²SCAN single point with density of states (12 atoms, 135 k-points, 1,080-point k-mesh for the density of states): 22 s on 16 vCPUs (AMD EPYC).", "r²SCAN+SOC single point with density of states (12 atoms, 135 k-points, 1,080-point k-mesh for the density of states): 47 s on 16 vCPUs (AMD EPYC).", "Together these used 59 vCPU-minutes."]}}